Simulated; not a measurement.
{"formula": "Ca4SnP", "space_group": "P4/mmm", "property": "relaxed structure and formation energy", "method": {"name": "r²SCAN", "program": "dft", "known_error": "On alloys and other crystals with few anions or none in our tests, it missed measured formation enthalpies by 0.05 eV per atom and volumes by 1.5% on average. Its competing phases and elements may have used any of our builds. Put on one zero, their energies agreed within 0.13 meV per atom in nine of ten, but about one magnetic run in fifty ended in another state."}, "notes": ["A learned potential took the relaxation's first steps, and DFT finished it. No distortion of lower symmetry was looked for, except any that an order of spins or orbitals brings, so the crystal may be unstable against one.", "The states at the Fermi level are averaged over about 0.1 eV.", "The formation energy is relative to fcc Ca, grey Sn and black P (measured enthalpies usually start from red P or else from white P, which lies higher).", "r²SCAN puts grey tin, the reference for Sn, about 0.1 eV per atom too far below white tin, the metal (against the real difference in Mehl et al., arXiv:2010.07168). So a metal's formation energy can be about 0.1 eV too high for each Sn atom, as our fit to measured intermetallics also finds, with a wide scatter. That changes its energy above the hull only where elemental Sn is a competing phase."], "values": {"formation_energy_eV_per_atom": -0.887, "cohesive_energy_eV_per_atom": 3.38, "band_gap_eV": 0.0, "states_at_fermi_level_per_eV_per_atom": 0.19, "unenhanced_sommerfeld_coefficient_mJ_per_K2_per_mol_of_atoms": 0.46, "density_g_per_cm3": 2.78, "volume_Å3_per_atom": 30.9, "magnetic_order": "antiferromagnetic", "kind_of_order_is_decided_in_this_method": true, "net_moment_μB_per_formula_unit": 0.0, "formation_energy_with_spin_orbit_eV_per_atom": -0.887, "band_gap_with_spin_orbit_eV": 0.0, "states_at_fermi_level_with_spin_orbit_per_eV_per_atom": 0.19, "dimensions_of_bonding": 3, "is_polar": false, "nearest_neighbours_Å": {"Ca–P": 3.05, "Ca–Sn": 3.18}, "neighbours": {"Ca": "2 P at 3.05 Å and 2 Sn at 3.18 Å", "Sn": "8 Ca at 3.18 Å [cube]", "P": "8 Ca at 3.05 Å [PCa₈ cube]"}, "shortest_distances_of_other_pairs_Å": {"Ca–Ca": 3.39}, "energy_above_hull_meV_per_atom": null}, "structure": {"cell": {"a": 5.07, "c": 7.211}, "sites": [["Ca", "4i", 0, 0.5, 0.2652], ["Sn", "1a", 0, 0, 0], ["P", "1d", 0.5, 0.5, 0.5]], "relaxed_in": "r²SCAN", "before_relaxation": {"source": "a calculated one from the Alexandria database", "space_group": "P4/mmm", "cell": {"a": 5.087, "c": 7.212}, "sites": [["Ca", "4i", 0, 0.5, 0.2639], ["Sn", "1a", 0, 0, 0], ["P", "1d", 0.5, 0.5, 0.5]]}}, "notes_on_the_results": {"notes": ["The energy above the hull has no value, since the competing phases weren't searched for spins that no one atom holds, which could lower them too. Nor were the elements, so the formation energy may be too low. The crystal's state without spin lies at least 64 meV per atom above the hull, by our list of measured and predicted phases in the same method, and perhaps much more.", "The values with spin–orbit coupling rest on a further run, with no atom moved and the spins started along c. All the others leave it out. The coupling's change in the states at the Fermi level is only rough, above all near a band's edge, since its tetrahedra aren't corrected for the bands' curvature.", "The spin density's absolute value adds up to 0.50 μB per formula unit, and the moments within atomic spheres, without their signs, to 0.04. Before it's relaxed, this state lies 5.4 meV per atom below the one without spin, and 4.9 on a finer k-mesh. DFT often gives a metal weak moments that the real one lacks, so this one's may not be real.", "It has no gap, as the valence and conduction bands overlap, by at least 0.60 eV.", "With spin–orbit coupling it has no gap, as the valence and conduction bands overlap by at least 0.60 eV. Without it there is none, as they overlap by at least 0.60 eV. The two overlaps come from different k-points, so a change in them needn't all be the coupling's."]}, "run_times": {"relaxation_and_ground_state": ["The learned potential PET-MAD, first guess at the structure, which DFT may not use (6 atoms): 11 s on 4 vCPUs (Intel Xeon).", "r²SCAN single point, 11 runs: from 7 s (6 atoms, 245 k-points, light settings) to 45 s (6 atoms, 245 k-points, spin-polarised, light settings) on 4 vCPUs (AMD EPYC), summing to 3.2 min.", "r²SCAN relaxation (6 atoms, 216 k-points, 4 steps): 11 s on 4 vCPUs (AMD EPYC).", "r²SCAN single point, 19 runs: from 6 s (6 atoms, 128 k-points, light settings) to 4.1 min (12 atoms, 588 k-points, spin-polarised) on 4 vCPUs (Intel Xeon), summing to 13 min.", "r²SCAN relaxation (12 atoms, 256 k-points, spin-polarised, 4 steps): 3.6 min on 4 vCPUs (Intel Xeon).", "r²SCAN single point with band energies, 2 runs (12 atoms, 256 k-points, spin-polarised): 51 s (bands at 8 k-points) and 2.3 min (bands at 124 k-points) on 4 vCPUs (Intel Xeon).", "r²SCAN single point with density of states (12 atoms, 54 k-points, 432-point k-mesh for the density of states, spin-polarised): 87 s on 4 vCPUs (Intel Xeon).", "r²SCAN+SOC single point with density of states (12 atoms, 54 k-points, 432-point k-mesh for the density of states): 15 min on 4 vCPUs (Intel Xeon).", "r²SCAN+SOC single point with band energies (12 atoms, 54 k-points, bands at 11 k-points): 4.8 min on 4 vCPUs (Intel Xeon).", "Together these used 3.0 vCPU-hours."]}}